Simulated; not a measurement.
{"formula": "Bi", "space_group": "Pm-3m", "property": "optical response and colour of a metal", "method": {"name": "r²SCAN+rVV10", "program": "dft", "known_error": "In our tests on 21 metals, its reflectance near 633 nm missed the measured one by 4 percentage points in the median, but by 19 to 28 in copper, TiN and AuAl₂, and in an earlier test by 38 in VN."}, "notes": ["The spectrum is that of independent particles, without local fields or spin–orbit coupling. The free electrons' damping isn't calculated, but taken as 0.1 eV. The transitions between bands are smeared by 0.1 eV, and their lifetimes, which would smooth peaks and dips, are left out.", "A reflectance is a flat surface's at normal incidence, and the colour is that of its mirror reflection in daylight. They and ε are means over polarisations. The film is free-standing and has that mean ε, and the sunlight is AM1.5G. The sphere is far smaller than the wavelength, and a value for a range is a mean over photon energy.", "The lowest plasmon is taken as the first energy at which ε₁ rises through zero with an ε₂ under 2, or under 5 if that zero is sharp. The strongest peak of energy loss can lie far higher.", "The remaining notes are on the crystal's structure and ground state.", "A measured crystal that otherwise matches it is reported with a distortion to a lower symmetry, which the calculated one lacks."], "values": {"unscreened_plasma_energy_of_free_electrons_eV": 11.56, "lowest_plasmon_eV": 5.23, "interband_onset_eV": null, "reflectance_percent": {"450 nm": 98, "550 nm": 98, "633 nm": 98, "650 nm": 98}, "permittivity_at_633_nm": {"ε1": -34, "ε2": 2.0}, "interband_ε2": {"0.5 eV": 15, "0.75 eV": 3.6, "1 eV": 1.5, "1.25 eV": 0.75, "1.5 eV": 0.43, "2 eV": 0.19, "3 eV": 0.06, "5 eV": 0.04}, "plasmonic_quality_−ε1/ε2_at_633_nm": 17, "colour_CIELAB": {"L*": 99, "a*": 0, "b*": 0, "C*": 0}, "sunlight_absorbed_by_an_opaque_piece_percent": 2, "daylight_through_a_10_nm_film_percent": 28, "absorption_of_a_small_sphere_in_water_um2_per_um3": {"400 to 700 nm": 1.1, "700 to 1350 nm": 0.18}, "mean_interband_ε2_from_800_to_2500_nm": 2.8}, "structure": {"cell": {"a": 3.233}, "sites": [["Bi", "1a", 0, 0, 0]], "relaxed_in": "r²SCAN+rVV10", "starting_structure": "a calculated one from the Alexandria database"}, "ground_state": {"method": "r²SCAN+rVV10", "program": "dft", "energy_above_hull_meV_per_atom": 53, "magnetic_order": "none"}, "notes_on_the_results": {"notes": ["With the transitions between bands, the lowest plasmon lies at 5.23 eV, where the mean ε₁ rises through zero and ε₂, with the free electrons' part, is 0.18.", "Up to 8 eV, the mean ε₂ of the transitions between bands has a local peak of 9.3 at 6.4 eV. It is already over 1 at 0.3 eV, the lowest energy that is looked at, so no onset is given. But it falls under 1 higher up. Counting only energies below 5 eV, it stays there longest from 1.14 eV, and that stretch ends at 5.63 eV. A clear window, in which it stays under 1 just above the plasmon, is looked for only where the plasmon lies under 5 eV.", "Between 0.5 and 5 eV, a small sphere of it in water absorbs with its most prominent peak at 4.38 eV, where its cross-section for each volume is 2637 μm² per μm³ and ε is −3.5 + 0.18i. The sphere's plasmon needs ε₁ near −3.5 and a small ε₂.", "The remaining notes are on the crystal's structure and ground state.", "The crystal's relaxation began in space group P4/nmm with 2 atoms in the primitive cell, and ended within 0.03 Å of the higher symmetry of space group Pm-3m.", "The crystal lies 53 meV per atom above another structure of this formula, a measured one (COD 9009658) in space group R-3m."]}, "run_times": {"this_property": ["r²SCAN+rVV10 single point with independent-particle optics (1 atom, 13×13×13 k-mesh, 19 bands, k·p interpolation between the k-points): 10 s on 4 vCPUs (Intel Xeon)."]}}